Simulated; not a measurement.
{"formula": "Ba2Ir2GeSi", "space_group": "P4mm", "property": "Bader charges", "method": {"name": "r²SCAN+rVV10, with Bader's analysis of the density", "program": "our DFT code", "known_error": "In our tests on over 100 crystals, our DFT code's and VASP's mean charges of an element differed by 0.01 e in the median, and by about 0.3 e at most, in perchlorates, where our DFT code's match a calculation with all the electrons."}, "notes": ["A Bader charge is not an oxidation state: in a salt it's usually smaller, and in an alloy it also counts how the atoms share the space.", "Our own script averages the atoms' charges, and gives any maximum of the density on a bond between two like atoms of a non-metal or metalloid to those atoms.", "Electrons between the atoms, as in an electride, count as an atom's unless the density has a maximum there.", "The values leave out spin–orbit coupling."], "caution": "The crystal's structure or ground state is in some doubt; see the notes after the results.", "structure": {"cell": {"a": 4.148, "c": 9.727}, "sites": [["Ba", "1a", 0, 0, 0], ["Ba", "1b", 0.5, 0.5, 0.4129], ["Ir", "2c", 0.5, 0, 0.7097], ["Ge", "1a", 0, 0, 0.5712], ["Si", "1b", 0.5, 0.5, 0.8287]], "relaxed_in": "r²SCAN+rVV10", "starting_structure": "a calculated one from the Open Quantum Materials Database"}, "values": {"mean_charges_e": {"Ba": 1.0, "Ir": -1.18, "Ge": -0.21, "Si": 0.59}, "mean_basin_volumes_Å3": {"Ba": 38.9, "Ir": 21.9, "Ge": 24.6, "Si": 21.3}}, "ground_state": {"method": "r²SCAN+rVV10", "program": "our DFT code", "energy_above_hull_meV_per_atom": 5, "magnetic_order": "ferromagnetic", "kind_of_order_is_decided_in_this_method": false}, "notes_on_the_results": {"notes": ["The remaining notes are on the crystal's structure and ground state.", "The magnetic order is undecided, since a rougher run with opposed spins, which are slight within the atomic spheres, ended near or below parallel spins and wasn't followed up. DFT often gives a metal weak moments that the real one lacks, so this one's may not be real.", "The moments vanish in a run with spin–orbit coupling, so the magnetic order that is given may exist only without it."]}, "run_times": {"this_property": ["Our DFT code, r²SCAN+rVV10 single point with Bader charges, 2 runs (6 atoms, 576 k-points, spin-polarised): 2.0 to 3.1 min each on 4 vCPUs (AMD EPYC)."]}}